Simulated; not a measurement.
{"formula": "SrLa2Sc2O7", "space_group": "I4/mmm", "property": "elastic stiffness", "method": {"name": "r²SCAN, from the stresses under strains of about 1% with the atoms relaxed, at 0 K", "program": "dft", "known_error": "In our tests of r²SCAN on semiconductors and insulators without moments, the bulk modulus was typically 6% from the measured one (167 crystals), and the shear modulus 4%, mostly too high (57)."}, "notes": ["The constants are the independent ones, in Voigt's notation, with x along a and y in the plane of a and b.", "The first three moduli are a polycrystal's, as Hill's means of Reuss's and Voigt's bounds, and they give the sound speeds and the Debye temperature. The hydrostatic bulk modulus is a single crystal's, in the limit of zero pressure. The minimum conductivity is Cahill's estimate of what vibrations alone would carry in the same solid fully disordered, at high temperature, and isn't the crystal's.", "An elastically stable crystal can still have unstable vibrations.", "The remaining notes are on the crystal's structure and ground state.", "The gap in r²SCAN is typically 20 to 30% too narrow, by our tests."], "values": {"bulk_modulus_GPa": 148, "shear_modulus_GPa": 75.9, "young_modulus_GPa": 194, "poisson_ratio": 0.28, "elastically_stable": true, "elastic_constants_GPa": {"C11": 256, "C12": 75.6, "C13": 104, "C33": 257, "C44": 73.5, "C66": 72.2}, "density_g_per_cm3": 5.52, "hydrostatic_bulk_modulus_GPa": 148, "bulk_modulus_bounds_GPa": [148, 148], "shear_modulus_bounds_GPa": [75.6, 76.2], "universal_anisotropy_index": 0.05, "bulk_over_shear_modulus": 1.95, "young_moduli_along_x_y_z_GPa": [208, 208, 192], "linear_compressibilities_along_x_y_z_per_TPa": [2.41, 2.41, 1.94], "longitudinal_sound_speed_km_per_s": 6.72, "transverse_sound_speed_km_per_s": 3.71, "mean_sound_speed_km_per_s": 4.13, "debye_temperature_K": 508, "minimum_lattice_thermal_conductivity_W_per_m_K": 1.3}, "structure": {"cell": {"a": 4.054, "c": 20.763}, "sites": [["Sr", "2a", 0, 0, 0], ["La", "4e", 0, 0, 0.1827], ["Sc", "4e", 0, 0, 0.4023], ["O", "2b", 0, 0, 0.5], ["O", "4e", 0, 0, 0.2926], ["O", "8g", 0, 0.5, 0.1073]], "relaxed_in": "r²SCAN", "starting_structure": "a calculated one from the Materials Project"}, "ground_state": {"method": "r²SCAN", "program": "dft", "energy_above_hull_meV_per_atom": 42, "magnetic_order": "none"}, "run_times": {"this_property": ["r²SCAN relaxation in a fixed cell for the elastic constants, 4 runs (12 atoms, 100 k-points, 6 steps): 14 to 59 s each on 4 vCPUs, summing to 2.4 min."]}}